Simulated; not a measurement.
{"formula": "MgMnGeO4", "space_group": "Pnma", "property": "dielectric response", "method": {"name": "r²SCAN+U (U = 1.7 eV on Mn) finite displacements for the vibrations and the Born charges, by forces and Berry phases, and HSE06 perturbation theory for the electronic permittivity, at 0 K, in its magnetic order", "program": "dft", "known_error": "In our tests of this method on magnetic insulators in which HSE06 gave a value, most of them with a U, the electronic permittivity was typically 5% from the measured one (12 crystals, whose mean errors reached 10%), and the static one typically 7% (15, many measured at room temperature, whose mean errors reached 21%)."}, "notes": ["Perturbation theory here doesn't take r²SCAN with spin, so the electronic permittivity is HSE06's, on the same structure.", "The indices and the reflectance, at normal incidence, hold well below the gap and above the vibrations, and the polarisability is by Clausius and Mossotti's relation. A single permittivity is a mean over directions, and the single index and the reflectance follow from the mean electronic permittivity. The principal indices are listed lowest first, and the birefringence is their spread.", "Tensors have x along a and y in the plane of a and b, and a Born tensor is that of the atom at its site's listed position, with a row for each direction of the field. An element's sites are numbered in the structure's order.", "The listed frequencies are harmonic, at Γ and transverse, with each degenerate set given once. Stability away from Γ wasn't calculated.", "The remaining notes are on the crystal's structure and ground state.", "In our tests on oxides of divalent Mn or Ni, the gap in r²SCAN with a U was mostly too narrow, by up to 1.8 eV.", "r²SCAN+U can choose the wrong magnetic order, or give one to a crystal that really has none."], "structure": {"cell": {"a": 10.64, "b": 6.178, "c": 4.954}, "sites": [["Mg", "4a", 0, 0, 0], ["Mn", "4c", 0.2223, 0.25, 0.5103], ["Ge", "4c", 0.4102, 0.25, 0.0692], ["O", "4c", 0.058, 0.25, 0.2585], ["O", "4c", 0.4145, 0.25, 0.7194], ["O", "8d", 0.158, 0.5249, 0.7335]], "relaxed_in": "r²SCAN+U (U = 1.7 eV on Mn)", "starting_structure": "a calculated one from the Materials Project"}, "values": {"static_permittivity": 8.58, "electronic_permittivity": 3.21, "ionic_permittivity": 5.37, "refractive_index": 1.79, "principal_refractive_indices": [1.777, 1.787, 1.813], "birefringence": 0.036, "reflectance_below_the_gap": 0.081, "electronic_polarisability_Å3_per_formula_unit": 8.25, "static_permittivity_tensor": [[9.27, 0, 0], [0, 8.47, 0], [0, 0, 8.01]], "electronic_permittivity_tensor": [[3.16, 0, 0], [0, 3.19, 0], [0, 0, 3.29]], "born_charges_e": [{"site": "Mg", "mean": 2.06, "tensor": [[1.79, -0.34, -0.1], [-0.27, 2.04, 0.17], [0.02, -0.01, 2.34]]}, {"site": "Mn", "mean": 2.4, "tensor": [[2.63, 0, -0.06], [0, 2.45, 0], [-0.02, 0, 2.12]]}, {"site": "Ge", "mean": 3.0, "tensor": [[2.85, 0, 0.03], [0, 3.04, 0], [-0.07, 0, 3.13]]}, {"site": "O1", "mean": -1.87, "tensor": [[-2.28, 0, 0.05], [0, -1.56, 0], [-0.06, 0, -1.76]]}, {"site": "O2", "mean": -1.84, "tensor": [[-1.57, 0, -0.07], [0, -1.53, 0], [-0.06, 0, -2.43]]}, {"site": "O3", "mean": -1.88, "tensor": [[-1.71, 0.24, -0.13], [0.25, -2.22, -0.05], [-0.11, -0.13, -1.7]]}], "infrared_active_frequencies_cm-1": [100, 146, 164, 172, 184, 189, 190, 226, 234, 254, 256, 268, 341, 345, 355, 359, 363, 368, 384, 392, 405, 423, 435, 445, 456, 460, 469, 479, 684, 688, 739, 748, 760, 780, 784], "permittivity_that_each_adds": [0.01, 0.04, 0.0, 0.22, 0.04, 0.25, 0.17, 0.7, 0.0, 0.05, 0.49, 0.06, 0.0, 0.14, 0.12, 0.17, 0.61, 0.39, 0.19, 0.29, 0.43, 0.05, 0.04, 0.06, 0.26, 0.0, 0.05, 0.01, 0.17, 0.21, 0.0, 0.01, 0.01, 0.12, 0.0], "other_optical_frequencies_cm-1": [59, 113, 119, 120, 133, 135, 164, 175, 189, 199, 208, 214, 218, 219, 220, 237, 239, 243, 279, 291, 295, 317, 322, 341, 359, 367, 369, 370, 388, 406, 416, 433, 462, 484, 484, 490, 502, 652, 658, 688, 703, 703, 745, 752, 780, 787], "highest_polar_longitudinal_frequency_cm-1": 845}, "ground_state": {"method": "r²SCAN+U", "program": "dft", "energy_above_hull_meV_per_atom": 4, "magnetic_order": "antiferromagnetic"}, "notes_on_the_results": {"notes": ["Of the 5.37 that the ions add to the mean permittivity, 0.70 comes from the vibration at 226 cm⁻¹ (kinetic energy 39% Mn, 28% Ge, 22% Mg and 10% O), 0.61 from that at 363 cm⁻¹ (74% Mg and 22% O) and 0.49 from that at 256 cm⁻¹ (38% Mg, 32% Mn and 24% O). The lowest vibration that adds 0.1 or more is at 172 cm⁻¹ (45% Mg, 34% Mn and 21% O), and adds 0.22. The polar vibrations' mean frequency, weighted by what each adds and taken over inverse squares, is 290 cm⁻¹.", "The lowest optical vibration's kinetic energy is 41% Ge, 27% O, 18% Mn and 14% Mg, and the highest one's 84% O and 16% Ge.", "The structure's symmetry forbids piezoelectricity.", "For comparison, the crystal was relaxed again and calculated wholly in PBEsol, with a U of 3.9 eV on Mn. Its volume there is 0.3% larger. Its gap on the k-mesh is then 2.07 eV. That gives a mean electronic permittivity of 3.61 and a static one of 9.19, with the lowest vibration at 57 cm⁻¹. That relaxation, and any run in PBEsol with phonons or Berry phases, count in this record's times, but not in its values."]}, "run_times": {"this_property": ["r²SCAN+U finite-difference Γ-point phonons with their ground state (28 atoms, 48 k-points, spin-polarised): 11 min on 16 vCPUs (Intel Xeon).", "r²SCAN+U single point with Berry-phase polarisation, 26 runs (28 atoms, 90 k-points, spin-polarised): 14 to 79 s each on 16 vCPUs, summing to 18 min.", "HSE06 single point (28 atoms, 18 k-points, spin-polarised): 2.6 min on 16 vCPUs (Intel Xeon).", "HSE06 DFPT permittivity and Born charges with their ground state (28 atoms, 18 k-points, further k-points of its own for the field's response, spin-polarised): 4.7 min on 32 vCPUs (AMD EPYC).", "PBEsol+U single point (28 atoms, 36 k-points, spin-polarised): 44 s on 4 vCPUs (Intel Xeon).", "PBEsol+U single point (28 atoms, 120 k-points, spin-polarised): 20 s on 16 vCPUs (AMD EPYC).", "PBEsol+U relaxation (28 atoms, 36 k-points, spin-polarised, 5 steps): 12 s on 16 vCPUs (AMD EPYC).", "PBEsol+U single point with band energies, 2 runs (28 atoms, 120 k-points, spin-polarised): 41 s (bands at 15 k-points) and 82 s (bands at 67 k-points) on 16 vCPUs (Intel Xeon).", "PBEsol+U DFPT Γ-point phonons, permittivity and Born charges with their ground state (28 atoms, 48 k-points, further k-points of its own for the field's response, spin-polarised): 5.9 min on 16 vCPUs (Intel Xeon).", "Together these used 13 vCPU-hours."]}}